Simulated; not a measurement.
{"formula": "Ni5Cu2Zn", "space_group": "I4/mmm", "property": "optical response and colour of a metal", "method": {"name": "r²SCAN", "program": "dft", "known_error": "In our tests on 21 metals, its reflectance near 633 nm missed the measured one by 4 percentage points in the median, but by 19 to 28 in copper, TiN and AuAl₂, and in an earlier test by 38 in VN."}, "notes": ["The spectrum is that of independent particles, without local fields or spin–orbit coupling. The free electrons' damping isn't calculated, but taken as 0.1 eV. The transitions between bands are smeared by 0.1 eV, and their lifetimes, which would smooth peaks and dips, are left out.", "A reflectance is a flat surface's at normal incidence, and the colour is that of its mirror reflection in daylight. They and ε are means over polarisations. The film is free-standing and has that mean ε, and the sunlight is AM1.5G. The sphere is far smaller than the wavelength, and a value for a range is a mean over photon energy.", "r²SCAN puts the filled d bands of Cu too high, so any transitions from them begin too low, in a true metal by some tenths of an eV. These are the figures of the magnetic order that is given, and can change much with that order. The plasma energy and colour can be far off if the moments are false.", "The lowest plasmon is taken as the first energy at which ε₁ rises through zero with an ε₂ under 2, or under 5 if that zero is sharp. The strongest peak of energy loss can lie far higher. Over 8 eV ε₁ often grazes zero, so the plasmon can be many eV wide, and another zero could have counted. Its energy hasn't been tested against measurement.", "The remaining notes are on the crystal's structure and ground state.", "r²SCAN can give a metal moments that are too large, or that the real one lacks, and can choose the wrong order."], "caution": "The crystal's structure or ground state is in some doubt; see the notes after the results.", "values": {"unscreened_plasma_energy_of_free_electrons_eV": 4.85, "least_unscreened_plasma_energy_over_polarisations_eV": 4.61, "polarisation_of_plasmon_and_onset": "none, as they are those of the mean ε", "lowest_plasmon_eV": 10.96, "interband_onset_eV": null, "reflectance_percent": {"450 nm": 57, "550 nm": 66, "633 nm": 67, "650 nm": 68}, "permittivity_at_633_nm": {"ε1": -12, "ε2": 19}, "interband_ε2": {"0.5 eV": 95, "0.75 eV": 67, "1 eV": 51, "1.25 eV": 36, "1.5 eV": 26, "2 eV": 19, "3 eV": 10, "5 eV": 7.2}, "plasmonic_quality_−ε1/ε2_at_633_nm": 0.61, "colour_CIELAB": {"L*": 85, "a*": -1, "b*": 7, "C*": 7}, "sunlight_absorbed_by_an_opaque_piece_percent": 30, "daylight_through_a_10_nm_film_percent": 25, "width_of_hyperbolic_range_eV": 0.0, "absorption_of_a_small_sphere_in_water_um2_per_um3": {"400 to 700 nm": 19, "700 to 1350 nm": 3.6}, "mean_interband_ε2_from_800_to_2500_nm": 52}, "structure": {"cell": {"a": 3.541, "c": 13.978}, "sites": [["Ni", "2a", 0, 0, 0], ["Ni", "8g", 0, 0.5, 0.1243], ["Cu", "4e", 0, 0, 0.2501], ["Zn", "2b", 0, 0, 0.5]], "relaxed_in": "r²SCAN", "starting_structure": "a calculated one from the Alexandria database"}, "ground_state": {"method": "r²SCAN", "program": "dft", "energy_above_hull_meV_per_atom": 38, "magnetic_order": "ferromagnetic", "kind_of_order_is_decided_in_this_method": false}, "notes_on_the_results": {"notes": ["The free electrons' plasma energy is 4.85 eV (5.0 across c and 4.6 along c). The mean ε₁ first rises through zero at 4.70 eV, but with an ε₂ of 5.9 that is too damped to count as a plasmon. The lowest zero that is sharp, or has little loss, is the plasmon at 10.96 eV.", "Up to 8 eV, the mean ε₂ of the transitions between bands has a local peak of 7.7 at 5.1 eV. It is already over 1 at 0.3 eV, the lowest energy that is looked at, so no onset is given. A clear window, in which it stays under 1 just above the plasmon, is looked for only where the plasmon lies under 5 eV.", "Between 0.5 and 5 eV, a small sphere of it in water absorbs with its most prominent peak at 4.30 eV, where its cross-section for each volume is 70 μm² per μm³ and ε is −1.2 + 5.3i for the polarisation that absorbs most. The sphere's plasmon needs ε₁ near −3.5 and a small ε₂.", "From 4.83 eV to 5.19 eV, ε₁ is negative for one polarisation and positive for another, and that is the widest of several such stretches. But to count as hyperbolic it has to be larger in size than ε₂ in both, and no such range is 0.05 eV wide. Within that stretch it comes nearest at 5.09 eV, where ε is −1.0 + 7.5i across c and 1.0 + 7.9i along c.", "The remaining notes are on the crystal's structure and ground state.", "The magnetic order is undecided, since the lowest states are too close to rank with confidence."]}, "run_times": {"this_property": ["r²SCAN single point with independent-particle optics (8 atoms, 1,024 k-points, 512-point k-mesh for the optics, 128 bands, k·p interpolation between the k-points, spin-polarised): 3.5 min on 4 vCPUs (AMD EPYC)."]}}